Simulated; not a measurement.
{"formula": "ZnIr2S4", "space_group": "Fd-3m", "property": "spin–orbit splittings at the band edges", "method": {"name": "r²SCAN with spin–orbit coupling", "program": "dft", "known_error": "In our tests on 11 semiconductors with no atom heavier than tellurium, r²SCAN's split-off energies were typically 5% under the measured ones (in Carrier and Wei, arXiv:cond-mat/0403409), while its gaps are usually too narrow, and its spin splittings have had only one test against measurement (Sakano et al., arXiv:1205.3005)."}, "notes": ["The bands, and so the gap, were made self-consistent with spin–orbit coupling, with no atom moved.", "The crystal has an inversion, which with time reversal keeps every level twofold, so no band's spins are split.", "Coordinates of k are in the reciprocal axes of the conventional cell.", "The remaining notes are on the crystal's structure and ground state.", "The gap in r²SCAN is typically 20 to 30% too narrow, by our tests."], "values": {"r²SCAN_gap_without_the_coupling_eV": 1.26, "r²SCAN_gap_with_the_coupling_eV": 1.28, "valence_top_at": "near k = (0.92, 0, 0)", "conduction_bottom_at": "near k = (0.96, 0, 0)", "valence_spin_splitting_meV": 0, "valence_spin_splitting_coefficient_α_eV_Å": 0, "conduction_spin_splitting_meV": 0, "conduction_spin_splitting_coefficient_α_eV_Å": 0}, "structure": {"origin_choice": 2, "cell": {"a": 9.996}, "sites": [["Zn", "8a", 0.125, 0.125, 0.125], ["Ir", "16d", 0.5, 0.5, 0.5], ["S", "32e", 0.2633, 0.2633, 0.2633]], "relaxed_in": "r²SCAN", "starting_structure": "a calculated one from the Open Quantum Materials Database"}, "ground_state": {"method": "r²SCAN", "program": "dft", "energy_above_hull_meV_per_atom": 3, "magnetic_order": "none"}, "notes_on_the_results": {"notes": ["Without the coupling, neither edge is a threefold level that lies clear of the other bands, so no split-off energy is given."]}, "run_times": {"this_property": ["r²SCAN+SOC single point with band energies (14 atoms, 4×4×4 k-mesh, with a search for the band edges over many further k-points): 11 s on 16 vCPUs (AMD EPYC)."]}}